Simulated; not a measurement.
{"formula": "Mg3Cd", "space_group": "P6_3/mmc", "property": "sound speeds, the Debye temperature, and rough estimates of the thermal conductivity", "method": {"name": "Christoffel's equation for sound, starting from the crystal as relaxed in RPBE", "program": "dft", "run_in": "RPBE", "by_quantity": ["Debye temperature, longitudinal speed of sound, transverse speed of sound: RPBE, from the elastic constants"], "in_general": "The elastic constants, from strained cells in the ground state's own method, give the speeds and the Debye temperature. Cahill's model gives the conductivity of a glass, and Slack's formula a rough one for the crystal, with no scattering calculated and the anharmonicity guessed from Poisson's ratio. In our test on 51 measured crystals, with r²SCAN's elastic constants, Slack's was typically off by a factor of 2.6, either way. The ground state's own program gives the stresses. Our own scripts fit the elastic constants to them, and apply the published formulas."}, "structure": {"cell": {"a": 6.421, "c": 5.108}, "sites": [["Mg", "6h", 0.8321, 0.6642, 0.25], ["Cd", "2c", "1/3", "2/3", 0.25]], "relaxed_in": "RPBE", "starting_structure": "a calculated one from the Materials Project"}, "values": {"longitudinal_sound_speed_of_a_polycrystal_in_km/s": 4.28, "shear_sound_speed_of_a_polycrystal_in_km/s": 2.35, "Debye_mean_of_the_sound_speeds_in_km/s": 2.61, "highest_sound_speed_in_any_direction_in_km/s": 4.45, "lowest_sound_speed_in_any_direction_in_km/s": 2.11, "acoustic_impedance_of_a_polycrystal_in_MRayl": 14.4, "Debye_temperature_from_the_elastic_constants_in_K": 274, "least_lattice_thermal_conductivity_at_300_K_by_Cahill's_model_in_W/(m_K)": 0.59, "lattice_thermal_conductivity_at_300_K_by_Slack's_formula_in_W/(m_K)": null}, "notes_on_the_results": {"notes": ["Sound, from the elastic constants by the DFT code's RPBE: in a polycrystal 4.28 km/s lengthwise and 2.35 in shear, from a bulk modulus of 36.9 GPa, a shear modulus of 18.6 GPa and a density of 3.37 g/cm³. Its acoustic impedance is 14.4 MRayl.", "The three waves' speeds in km/s are 4.16, 2.53 and 2.11 along a; 4.45, 2.53 and 2.53 along c. Over all directions they range from 2.11 to 4.45.", "Debye temperature: 274 K, from a mean speed of 2.61 km/s, which is over the single crystal's directions and weights the slowest waves most.", "Cahill's model gives 0.59 W/(m K) at 300 K for the conductivity that its lattice would have as a glass, which is roughly the least that it could have.", "In RPBE it is a metal, whose electrons carry and scatter heat, so Slack's estimate is left out."]}, "run_times": {"this_calculation": ["RPBE relaxation in a fixed cell for the elastic constants, 4 runs (8 atoms, 1,573 k-points): from 7 s (2 steps) to 71 s (4 steps) on 16 vCPUs, summing to 2.0 min."]}}